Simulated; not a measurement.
{"formula": "Hf4Co3Ni", "space_group": "R-3m", "property": "plasma frequency and Fermi velocity", "method": {"name": "r²SCAN", "program": "The DFT code and BoltzTraP2 26.3.1", "known_error": "In our tests on 28 metals, its plasma frequencies missed the measured ones by 13% in the median and were mostly too high, most of all in the magnets Fe and FeSn, at 1.7 and 2.6 times the measured."}, "notes": ["BoltzTraP2 interpolated the bands from 1248 irreducible k-points. The sums over the Fermi surface are at 300 K, without spin–orbit coupling. The plasma frequency is Drude's, unscreened. All electrons are taken to have one mean free path λ, which isn't calculated. Correlations that make electrons heavier are left out.", "These are the figures of the magnetic order that is given, and can change much with that order.", "The remaining notes are on the crystal's structure and ground state.", "r²SCAN puts the magnetic metals Cr, Fe and Co too low in energy beside many of their compounds, so one that has been made can seem unstable, most of all where that element is among its competing phases.", "r²SCAN can give a metal moments that are too large, or that the real one lacks, and can choose the wrong order."], "values": {"plasma_frequency_eV": 3.74, "rms_fermi_velocity_1e5_m_per_s": 3.8, "resistivity_times_mean_free_path_1e-16_ohm_m2": 14.4, "lowest_plasma_frequency_eV": 3.7, "highest_plasma_frequency_eV": 3.76, "resistivity_times_mean_free_path_along_best_axis_1e-16_ohm_m2": 14.2, "resistivity_times_mean_free_path_along_worst_axis_1e-16_ohm_m2": 15.0, "spin_polarisation_of_current_percent": 43}, "structure": {"cell": {"a": 4.481, "c": 21.935}, "sites": [["Hf", "6c", 0, 0, 0.125], ["Hf", "6c", 0, 0, 0.3753], ["Co", "3a", 0, 0, 0], ["Co", "6c", 0, 0, 0.2502], ["Ni", "3b", 0, 0, 0.5]], "relaxed_in": "r²SCAN", "starting_structure": "a calculated one from the Alexandria database"}, "ground_state": {"method": "r²SCAN", "program": "dft", "energy_above_hull_meV_per_atom": 48, "magnetic_order": "ferrimagnetic"}, "notes_on_the_results": {"notes": ["The plasma frequency is 3.76 eV in the ab plane and 3.70 along c, with a root mean square of 3.74.", "The resistivity times λ is 14.2 × 10⁻¹⁶ Ω m² in the ab plane and 15.0 along c, with a harmonic mean of 14.4.", "The mean plasma frequency is 3.17 eV for the majority spin and 1.99 eV for the minority spin, which add in squares. In these sums the two spins have 0.33 and 0.26 states per eV and atom, with root-mean-square velocities of 4.30 and 3.05 × 10⁵ m/s. With one relaxation time, the current's spin polarisation is 43%, in favour of the majority spin."]}, "run_times": {"this_property": ["r²SCAN single point with band energies, 8 runs (8 atoms, 864 k-points, spin-polarised): from 24 s (bands at 88 k-points) to 48 s (bands at 320 k-points) on 16 vCPUs (AMD EPYC), summing to 4.7 min.", "BoltzTraP2, band interpolation and Boltzmann transport, 4 runs (8 atoms): from 7 s (10 bands, 512 irreducible k-points) to 15 s (10 bands, 1,248 irreducible k-points) on 4 vCPUs (Intel Xeon), summing to 40 s.", "Together these used 78 vCPU-minutes."]}}